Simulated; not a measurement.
{"formula": "V4O7", "space_group": "P-1", "property": "infrared spectrum", "method": {"name": "PBEsol+U (U = 2.4 eV on V), from the harmonic vibrations at Γ and the Born charges", "program": "dft", "known_error": "In our tests of r²SCAN on 200 measured infrared and Raman lines of 41 crystals, half of the frequencies were within 1.6% and nine in ten within 7%, soft ones worst, but no intensity was compared with a measurement; none of those tests was in PBEsol+U."}, "notes": ["By symmetry, the optical modes are 33Ag, seen in Raman spectra alone; and 30Au, seen in infrared spectra alone.", "The lines are at their harmonic, transverse frequencies. Stability away from Γ wasn't calculated. Only some are described one by one, mostly the strongest. Intensities are areas, averaged over directions and for a mole of the formula as it's written. A relative one has the largest as 100, and is null where symmetry forbids the line. Only the main shares of the kinetic energy are given. A line with no motion named may still stretch bonds.", "The remaining notes are on the crystal's structure and ground state.", "In our tests on oxides, the gap in r²SCAN with a U missed measured ones by 0.5 eV on average, and was about as often too wide as too narrow.", "r²SCAN+U can choose the wrong magnetic order, or give one to a crystal that really has none."], "caution": "The crystal's structure or ground state is in some doubt; see the notes after the results.", "values": {"infrared_active_lines": 30, "strongest_line_cm-1": null}, "structure": {"cell": {"a": 5.553, "b": 6.854, "c": 6.966, "alpha": 63.31, "beta": 71.54, "gamma": 76.48}, "sites": [["V", "2i", 0.193, 0.0972, 0.2565], ["V", "2i", 0.1868, 0.102, 0.7542], ["V", "2i", 0.2754, 0.6319, 0.5925], ["V", "2i", 0.2776, 0.6259, 0.0893], ["O", "2i", 0.03, 0.1689, 0.0155], ["O", "2i", 0.0852, 0.4001, 0.2513], ["O", "2i", 0.1656, 0.7726, 0.302], ["O", "2i", 0.2008, 0.944, 0.5727], ["O", "2i", 0.3576, 0.3294, 0.5929], ["O", "2i", 0.4041, 0.525, 0.8496], ["O", "2i", 0.4528, 0.8902, 0.8708]], "relaxed_in": "r²SCAN+U (U = 1 eV on V)", "starting_structure": "a measured one from the Crystallography Open Database"}, "ground_state": {"method": "r²SCAN+U", "program": "dft", "energy_above_hull_meV_per_atom": 0, "magnetic_order": "ferromagnetic"}, "notes_on_the_results": {"notes": ["Perturbation theory here doesn't take r²SCAN+U with spin, so the crystal was relaxed again in PBEsol+U, with a U of 2.4 eV on V. These results are for that crystal, and the structure that is given is the one from which it began. The new cell is 0.6% smaller, and its gap on the k-mesh is 0.38 eV. In r²SCAN+U the gap is only 0.28 eV, under the 0.3 eV that we ask of an infrared spectrum. So the spectrum's numbers are only as calculated, and none but the number of lines counts as a value.", "The Born charges, as means over directions and each element's atoms, are 4.32 for V and −2.47 for O.", "The remaining notes are on the crystal's structure and ground state.", "Learned potentials relaxed some other structures of this formula and put them higher, and DFT didn't calculate them, so one may still be lower."]}, "run_times": {"this_property": ["PBEsol+U single point, 4 runs (22 atoms, spin-polarised): from 9 s (36 k-points, light settings) to 42 s (48 k-points) on 4 vCPUs (AMD EPYC), summing to 93 s.", "PBEsol+U single point, 2 runs (22 atoms, spin-polarised): 50 s (175 k-points) and 67 s (256 k-points) on 16 vCPUs (AMD EPYC).", "PBEsol+U search for the lowest filling of the orbitals, 2 runs (22 atoms, 12 k-points, spin-polarised, light settings): 7 to 78 s each on 4 vCPUs (AMD EPYC).", "PBEsol+U relaxation (22 atoms, 96 k-points, spin-polarised, 7 steps): 4.8 min on 16 vCPUs (AMD EPYC).", "PBEsol+U single point with band energies, 2 runs (22 atoms, 175 k-points, spin-polarised): 52 s (bands at 29 k-points) and 56 s (bands at 318 k-points) on 16 vCPUs.", "PBEsol+U DFPT Γ-point phonons, permittivity and Born charges with their ground state (22 atoms, 175 k-points, 288-point k-mesh for the field's response in a reduced basis, spin-polarised): 56 min on 32 vCPUs (AMD EPYC).", "Together these used 32 vCPU-hours."]}}